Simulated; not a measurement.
{"formula": "Zn2In3Ga7", "space_group": "P2/m", "property": "plasma frequency and Fermi velocity", "method": {"name": "r²SCAN", "program": "The DFT code and BoltzTraP2 26.3.1", "known_error": "In our tests on 28 metals, its plasma frequencies missed the measured ones by 13% in the median and were mostly too high, most of all in the magnets Fe and FeSn, at 1.7 and 2.6 times the measured."}, "notes": ["BoltzTraP2 interpolated the bands from 4769 irreducible k-points. The sums over the Fermi surface are at 300 K, without spin–orbit coupling. The plasma frequency is Drude's, unscreened. All electrons are taken to have one mean free path λ, which isn't calculated. Correlations that make electrons heavier are left out."], "caution": "The crystal's structure or ground state is in some doubt; see the notes after the results.", "structure": {"cell": {"a": 4.16, "b": 3.962, "c": 14.787, "beta": 87.09}, "sites": [["Zn", "2m", 0.2853, 0, 0.2849], ["In", "1a", 0, 0, 0], ["In", "2n", 0.2279, 0.5, 0.6326], ["Ga", "1e", 0.5, 0.5, 0], ["Ga", "2m", 0.2588, 0, 0.4524], ["Ga", "2m", 0.2082, 0, 0.8183], ["Ga", "2n", 0.2752, 0.5, 0.1667]], "relaxed_in": "r²SCAN", "starting_structure": "a calculated one from the Alexandria database"}, "values": {"plasma_frequency_eV": 7.28, "rms_fermi_velocity_1e5_m_per_s": 10.5, "resistivity_times_mean_free_path_1e-16_ohm_m2": 10.4, "lowest_plasma_frequency_eV": 6.28, "highest_plasma_frequency_eV": 7.93, "resistivity_times_mean_free_path_along_best_axis_1e-16_ohm_m2": 9.19, "resistivity_times_mean_free_path_along_worst_axis_1e-16_ohm_m2": 13.2}, "ground_state": {"method": "r²SCAN", "program": "dft", "energy_above_hull_meV_per_atom": 104, "magnetic_order": "none"}, "notes_on_the_results": {"notes": ["The plasma frequency is 7.93 eV along b, 7.53 at 12° from a and 6.28 at 12° from the normal to the ab plane, with a root mean square of 7.28. On their own k-mesh, these sums have 0.37 states per eV and atom at the Fermi level.", "The resistivity times λ is 9.19 × 10⁻¹⁶ Ω m² along b, 9.57 at 11° from a and 13.2 at 11° from the normal to the ab plane, with a harmonic mean of 10.4.", "The remaining notes are on the crystal's structure and ground state.", "The crystal's relaxation moved far from the starting structure."]}, "run_times": {"this_property": ["r²SCAN single point with band energies, 11 runs (12 atoms, 196 k-points): from 13 s (bands at 320 k-points) to 1.9 min (bands at 1,589 k-points) on 16 vCPUs, summing to 8.7 min.", "BoltzTraP2, band interpolation and Boltzmann transport, 4 runs (12 atoms, 11 bands): from 10 s (88 irreducible k-points) to 22 s (1,760 irreducible k-points) on 4 vCPUs (AMD EPYC), summing to 67 s.", "BoltzTraP2, band interpolation and Boltzmann transport (12 atoms, 11 bands, 4,769 irreducible k-points): 60 s on 32 vCPUs (AMD EPYC).", "Together these used 2.9 vCPU-hours."]}}